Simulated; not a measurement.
{"formula": "Ga2(SeO4)3", "space_group": "R-3", "property": "electric field gradients and quadrupole couplings", "method": {"name": "r²SCAN", "program": "dft", "known_error": "In our tests on 74 crystals, 83 quadrupole couplings of various elements lay typically 10% from the measured ones, and within 25% four times in five, though small ones can be far off."}, "notes": ["The gradients are for atoms at rest. Vzz is the tensor's principal value of largest size. A coupling is the size of eQVzz/h, for the isotope's tabulated quadrupole moment Q (Stone, IAEA, INDC(NDS)-0833, 2021). A site's number counts its element's sites in the structure's order.", "The remaining notes are on the crystal's structure and ground state.", "The gap in r²SCAN is typically 20 to 30% too narrow, by our tests."], "structure": {"cell": {"a": 8.386, "c": 22.788}, "sites": [["Ga", "6c", 0, 0, 0.1428], ["Ga", "6c", 0, 0, 0.3496], ["Se", "18f", 0.0022, 0.2894, 0.7489], ["O", "18f", 0.0151, 0.8088, 0.1874], ["O", "18f", 0.045, 0.1994, 0.0879], ["O", "18f", 0.0965, 0.221, 0.3985], ["O", "18f", 0.0994, 0.2216, 0.6995]], "relaxed_in": "r²SCAN", "starting_structure": "a calculated one from the Materials Cloud three-dimensional crystals database, as copied in the data set Massive Atomic Diversity"}, "values": {"sites": {"Ga1": {"Vzz_1e21_V_per_m2": -0.76, "asymmetry": 0.0, "Vzz_axis": "along c", "isotope": "69Ga", "quadrupole_coupling_size_MHz": 3.15, "highest_NQR_line_MHz": 1.57}, "Ga2": {"Vzz_1e21_V_per_m2": 0.042, "asymmetry": 0.0, "Vzz_axis": "along c", "isotope": "69Ga", "quadrupole_coupling_size_MHz": 0.175, "highest_NQR_line_MHz": 0.087}, "Se": {"Vzz_1e21_V_per_m2": 2.91, "asymmetry": 0.73}, "O1": {"Vzz_1e21_V_per_m2": 18.7, "asymmetry": 0.17, "isotope": "17O", "quadrupole_coupling_size_MHz": 11.6, "highest_NQR_line_MHz": 3.45}, "O2": {"Vzz_1e21_V_per_m2": 18.2, "asymmetry": 0.36, "isotope": "17O", "quadrupole_coupling_size_MHz": 11.3, "highest_NQR_line_MHz": 3.31}, "O3": {"Vzz_1e21_V_per_m2": 18.7, "asymmetry": 0.2, "isotope": "17O", "quadrupole_coupling_size_MHz": 11.6, "highest_NQR_line_MHz": 3.45}, "O4": {"Vzz_1e21_V_per_m2": 18.0, "asymmetry": 0.22, "isotope": "17O", "quadrupole_coupling_size_MHz": 11.1, "highest_NQR_line_MHz": 3.31}}}, "ground_state": {"method": "r²SCAN", "program": "dft", "energy_above_hull_meV_per_atom": 0, "magnetic_order": "none"}, "notes_on_the_results": {"notes": ["By Löwdin's projections, Ga1's p orbital along the axis of Vzz holds 0.41 electrons, and the two across it 0.41 each on average; Ga2's p orbital along the axis of Vzz holds 0.41 electrons, and the two across it 0.41 each on average. These counts move charge from anions to cations, so they compare only between sites with like neighbours, and to about 0.03 electron. In our tests an imbalance of under 0.2 electron followed the gradient poorly."]}, "run_times": {"this_property": ["r²SCAN single point with electric field gradients (34 atoms, 98 k-points): 8 s on 16 vCPUs (AMD EPYC).", "r²SCAN single point (34 atoms, 98 k-points): 15 s on 16 vCPUs (AMD EPYC).", "Together these used 6.1 vCPU-minutes."]}}